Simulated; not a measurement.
{"material": "ZrO2, as a (101) film at -1% biaxial strain", "series": ["ZrO2, in a cell of 32 formula units, as a film at -1% strain: the film's plane changes", "Fluorite oxides, in a cell of 32 formula units, as a (101) film at -1% strain: the host changes", "ZrO2, in a cell of 32 formula units, as a (101) film: the strain changes"], "method": "Plane-wave PAW DFT in our DFT code, with static nuclei, in a neutral periodic cell of 32 formula units, Zr32O64. Structures were searched with the learned potential PET-MAD, which also proposed the steps, and relaxed on r²SCAN+rVV10's forces at the k-point (¼, ¼, ¼). Values in r²SCAN, PBEsol and LDA are each relaxed again in that functional, on its own lattice, and HSE06's are single points on the r²SCAN+rVV10 structures. Energies, gaps and charges are taken on four k-points that include Γ, after a search for lower electronic states, which also tries spin in the main method, and in the others if the gap is narrow. A gap is between the last filled and the first empty level there, a defect's included. The smooth cutoff is centred at 570 eV, or 510 eV in HSE06. The film is a bulk cell with no surfaces, whose plane is held at this strain from the same composition's stress-free polar phase (positive is tensile). It can stretch and shear out of that plane. The polar phase's long axis is a, its polar and spacer layers alternate along b, and its polar axis is c. Space groups are those of the pure oxides. The starting state was tested for a plateau by relaxing its atoms further, towards 0.001 eV/Å, and then its cell if they moved, and any fall of over 0.5 meV per formula unit was kept. The reversed states and any minimum on a route weren't tested so. VASP 6.6.1 repeated the r²SCAN+rVV10 points at (¼, ¼, ¼) and 600 eV. Coordinations are Hoppe's effective ones, with their weighted bond lengths. Uniform reversal is a climbing elastic band on which the rows of anions along c are held in step, as is the ions' net shift along a and b. The atoms are otherwise free. A barrier is its top over the starting state. That top wasn't tested for a second unstable direction, so a lower way may lie beside it. The polarisation is half the charge that a reversal moves along c, by Berry phases. Those phases, and the images' and the reversed state's energies, are at (¼, ¼, ¼). The steepest slope is the field along c at which the band's own path would run downhill throughout. Nothing is relaxed in a field, so it only estimates the intrinsic coercive field. Real films switch by nuclei and moving walls, at lower fields. The free path holds no atoms, and its barrier depends on the cell's size. It was searched with PET-MAD, on which its way between the saddles rests. The other methods have only the saddle that is highest in the main one.", "known_errors": ["The checks against measurements give mean differences, for r²SCAN+rVV10 unless another method is named. Our marks were set beforehand. A value's is in brackets, and changes between compositions or stresses have to be within 50% of their size, with 80% going the right way.", "The polarisation by the tetragonal route, against spontaneous ones inferred from Y-doped HfO2 films: 12% off on 3 values (mark 20%). This met our marks.", "That polarisation, against √3 times the remanent one of (111) HfO2 films with Ce, Y or Zr: 2.1 times as large on 5 values (mark 20%); the changes are 46% off; 2 of 2 go the right way. This missed our marks. A remanent value counts only the part of a film that is polar and switches.", "The steepest slope of a uniform reversal's energy against its polarisation, on the route where it's least, against the coercive fields along c of (111) HfO2 films with Ce, Y or Zr: 7.7 times as large on 5 values (mark 50%). This missed our marks. Films switch by nuclei and moving walls.", "Barriers have no measured values. Other dopants weren't checked, nor the effects of vacancies or strain.", "VASP's r²SCAN+rVV10 differs by 4% on 22 barriers (of 74 meV per formula unit on average).", "In undoped crystals, on 24 barriers (of 106 meV per formula unit on average), the differences from the RPA are 5% for r²SCAN+rVV10, 7% for r²SCAN, 5% for PBEsol, 9% for LDA and 12% for HSE06.", "The free path is searched twice, the second time harder, and the lower sound one is kept. ", "Our DFT code warns that the Berry phases' mesh is coarse, but 2×2×4 k-points changed 15 polarisations by 0.3% at most.", "Another quasi-random arrangement of the dopants changed 48 uniform barriers by 11% on average, and 37 meV per formula unit at most."], "starting_state": {"r²SCAN+rVV10": {"a_b_c_A": [5.269, 5.01, 5.079], "angles_deg": [90.0, 88.9, 90.0], "volume_per_cation_site_A3": 33.51, "by_element": {"Zr": {"coordination": 6.8, "bond_A": 2.14, "bader_charge_e": 2.69}, "O": {"coordination": 3.4, "bond_A": 2.138, "bader_charge_e": -1.34}}, "mean_anion_shifts_from_fluorite_A": {"tetragonal_along_a": 0.357, "polar_along_c": 0.297, "antipolar_along_c": 0.293}, "mean_stress_in_the_plane_GPa": -3.9}, "gap_eV": {"r²SCAN+rVV10": 4.4, "HSE06": 5.52}}, "uniform_reversal": {"by the tetragonal structure": {"motion": "The threefold oxygens go back through their fluorite sites, and the same layers end polar.", "barrier_meV_per_formula_unit": {"r²SCAN+rVV10": 46.3, "r²SCAN": 44.1, "PBEsol": 44.9, "LDA": 42.8, "HSE06": 42.7, "r²SCAN+rVV10 in VASP": 45.9}, "polarisation_uC_per_cm2": {"r²SCAN+rVV10": 56.2, "r²SCAN": 54.2, "PBEsol": 56.9, "LDA": 58.8}, "steepest_slope_as_a_field_there_and_back_MV_per_cm": {"r²SCAN+rVV10": [11.0, 11.0], "r²SCAN": [10.3, 10.3], "PBEsol": [10.7, 10.7], "LDA": [11.3, 11.3]}, "reversed_state's_energy_meV_per_formula_unit": {"r²SCAN+rVV10": 0.0, "r²SCAN": 0.0, "PBEsol": 0.0, "LDA": 0.0}, "r²SCAN+rVV10": {"tetragonal_minimum": "yes", "polarisation_normal_to_the_film_uC_per_cm2": 40.9, "anions'_mean_travel_against_the_cations_A": 0.594, "effective_charge_of_an_anion_over_that_travel_e": -1.98, "images": {"charge_switched_uC_per_cm2": [0.0, 8.1, 15.8, 23.8, 31.7, 43.0, 56.3, 69.8, 81.3, 88.9, 96.7, 104.5, 112.5], "energy_meV_per_formula_unit": [0.0, 7.8, 24.6, 40.5, 46.3, 37.6, 28.4, 37.7, 46.3, 40.4, 24.6, 7.7, 0.0], "largest_force_left_eV_per_A": 0.03}}, "top": {"r²SCAN+rVV10": {"a_b_c_A": [5.256, 5.01, 5.114], "angles_deg": [90.0, 88.7, 90.0], "volume_per_cation_site_A3": 33.66, "by_element": {"Zr": {"coordination": 6.3, "bond_A": 2.129, "bader_charge_e": 2.69}, "O": {"coordination": 3.2, "bond_A": 2.129, "bader_charge_e": -1.35}}, "mean_anion_shifts_from_fluorite_A": {"tetragonal_along_a": 0.306, "polar_along_c": -0.124, "antipolar_along_c": -0.097}, "mean_stress_in_the_plane_GPa": -4.1}, "gap_eV": {"r²SCAN+rVV10": 4.79, "HSE06": 5.92}}}, "with the layers changing roles": {"motion": "The spacer layers turn polar as the polar ones turn into spacers. Halfway is the Pbcn structure, or the tetragonal one where the antipolar shift vanishes.", "barrier_meV_per_formula_unit": {"r²SCAN+rVV10": 60.0, "r²SCAN": 45.2, "PBEsol": 56.9, "HSE06": 36.6, "r²SCAN+rVV10 in VASP": 58.7}, "HSE06_along_the_band": {"about": "The r²SCAN+rVV10 top is image 8, where the start is 0. HSE06 was run on each inner image whose r²SCAN+rVV10 energy over the start is positive and exceeds 80% of HSE06's at that top, and its highest counts as its top. Its own path wasn't relaxed.", "energy_by_image_meV_per_formula_unit": {"2": 25.2, "3": 36.6, "4": 35.7, "5": 33.2, "6": 33.1, "7": 28.7, "8": 35.6, "9": 36.6, "10": 25.0}}, "another_way": "In r²SCAN+rVV10 this band keeps an antipolar shift halfway, as the Pbcn structure does. A second band to the same state, begun by the tetragonal structure, has a barrier of 46.3 meV per formula unit. So this route's other values aren't for the lowest way to that state.", "polarisation_uC_per_cm2": {"r²SCAN+rVV10": 56.2, "r²SCAN": 54.2, "PBEsol": 56.9, "LDA": 58.8}, "steepest_slope_as_a_field_there_and_back_MV_per_cm": {"r²SCAN+rVV10": [10.7, 10.8], "r²SCAN": [9.2, 9.1], "PBEsol": [10.6, 10.7]}, "reversed_state's_energy_meV_per_formula_unit": {"r²SCAN+rVV10": 0.0, "r²SCAN": 0.0, "PBEsol": 0.0, "LDA": 0.0}, "no_field": "In LDA the band takes another way, or is too irregular for one.", "antipolar_shift_near_halfway_A": {"r²SCAN+rVV10": 0.23, "r²SCAN": 0.27, "PBEsol": 0.23, "LDA": 0.2}, "r²SCAN+rVV10": {"polarisation_normal_to_the_film_uC_per_cm2": 40.9, "anions'_mean_travel_against_the_cations_A": 0.594, "effective_charge_of_an_anion_over_that_travel_e": -1.98, "images": {"charge_switched_uC_per_cm2": [0.0, 10.8, 22.7, 33.3, 42.0, 45.6, 45.7, 61.0, 70.5, 79.5, 90.0, 101.6, 112.5], "energy_meV_per_formula_unit": [0.0, 12.2, 38.1, 56.1, 60.1, 59.5, 59.5, 57.6, 60.1, 55.7, 37.7, 12.2, 0.0], "largest_force_left_eV_per_A": 0.02}}, "top": {"r²SCAN+rVV10": {"a_b_c_A": [5.432, 5.01, 5.167], "angles_deg": [90.0, 86.3, 90.0], "volume_per_cation_site_A3": 35.08, "by_element": {"Zr": {"coordination": 6.0, "bond_A": 2.116, "bader_charge_e": 2.69}, "O": {"coordination": 3.1, "bond_A": 2.119, "bader_charge_e": -1.35}}, "mean_anion_shifts_from_fluorite_A": {"tetragonal_along_a": 0.399, "polar_along_c": -0.078, "antipolar_along_c": 0.214}, "mean_stress_in_the_plane_GPa": -0.1}, "gap_eV": {"r²SCAN+rVV10": 4.82, "HSE06": 5.96}}}, "across the cation planes": {"motion": "The threefold oxygens go on through a plane of cations, by the Pbcm structure. That moves charge the opposite way to the other two routes.", "barrier_meV_per_formula_unit": {"r²SCAN+rVV10": 121.2, "r²SCAN": 134.9, "PBEsol": 127.4, "LDA": 123.0, "HSE06": 156.7, "r²SCAN+rVV10 in VASP": 120.8}, "polarisation_uC_per_cm2": {"r²SCAN+rVV10": 65.2, "r²SCAN": 66.5, "PBEsol": 65.1, "LDA": 65.0}, "steepest_slope_as_a_field_there_and_back_MV_per_cm": {"r²SCAN+rVV10": [13.1, 13.1], "r²SCAN": [14.1, 14.1], "PBEsol": [13.8, 13.9], "LDA": [13.8, 13.8]}, "reversed_state's_energy_meV_per_formula_unit": {"r²SCAN+rVV10": 0.0, "r²SCAN": 0.0, "PBEsol": 0.0, "LDA": 0.0}, "r²SCAN+rVV10": {"polarisation_normal_to_the_film_uC_per_cm2": 47.4, "anions'_mean_travel_against_the_cations_A": 0.675, "effective_charge_of_an_anion_over_that_travel_e": -2.02, "images": {"charge_switched_uC_per_cm2": [0.0, 8.3, 19.2, 32.9, 48.5, 65.2, 81.9, 97.5, 111.2, 122.0, 130.3], "energy_meV_per_formula_unit": [0.0, 7.7, 32.1, 69.5, 105.7, 121.1, 105.6, 69.3, 32.1, 7.6, 0.0], "largest_force_left_eV_per_A": 0.04}}, "top": {"r²SCAN+rVV10": {"a_b_c_A": [5.296, 5.01, 4.968], "angles_deg": [90.0, 89.8, 90.0], "volume_per_cation_site_A3": 32.96, "by_element": {"Zr": {"coordination": 6.1, "bond_A": 2.126, "bader_charge_e": 2.68}, "O": {"coordination": 3.0, "bond_A": 2.111, "bader_charge_e": -1.34}}, "mean_anion_shifts_from_fluorite_A": {"tetragonal_along_a": 0.372, "polar_along_c": 0.621, "antipolar_along_c": 0.621}, "mean_stress_in_the_plane_GPa": -0.6}, "gap_eV": {"r²SCAN+rVV10": 4.5, "HSE06": 5.52}}}}, "easiest_uniform_route": {"r²SCAN+rVV10": "by the tetragonal structure or with the layers changing roles (within 2 meV)", "note": "r²SCAN+rVV10 counts the second band with the layers changing roles. The other methods have only the first bands."}, "lowest_free_path_found": {"search": "PET-MAD relaxed 14 paths, towards 3 reversed states. The one that was kept, by its r²SCAN+rVV10 top, began as the route by the tetragonal structure, taken as a moving front. It has 2 high summits in PET-MAD, of which r²SCAN+rVV10 refined 1. No path began from the second, lower band with the layers changing roles, which might have led to a lower one.", "barrier_meV_per_formula_unit": {"r²SCAN+rVV10": 46.1, "r²SCAN": 44.0, "PBEsol": 44.7, "LDA": 42.5, "r²SCAN+rVV10 in VASP": 45.7}, "note": "Its rows of oxygen are in step at its top, as at a saddle of uniform reversal, though a single atom can lead the motion there.", "r²SCAN+rVV10": {"barrier_eV_per_cell": 1.48, "rows_of_oxygen_at_the_top": {"under a fifth of the way": 0, "on their way": 8, "over four fifths of the way": 0}}, "top": {"r²SCAN+rVV10": {"a_b_c_A": [5.26, 5.01, 5.115], "angles_deg": [90.0, 88.6, 90.0], "volume_per_cation_site_A3": 33.69, "by_element": {"Zr": {"coordination": 6.3, "bond_A": 2.129, "bader_charge_e": 2.69}, "O": {"coordination": 3.2, "bond_A": 2.129, "bader_charge_e": -1.35}}, "mean_anion_shifts_from_fluorite_A": {"tetragonal_along_a": 0.307, "polar_along_c": -0.126, "antipolar_along_c": -0.101}, "mean_stress_in_the_plane_GPa": -4.0}, "gap_eV": {"r²SCAN+rVV10": 4.8, "HSE06": 5.92}}}, "changes": {"from": "ZrO2, as a (101) film at 0% biaxial strain", "the barrier to uniform reversal by the tetragonal structure, in meV per formula unit": {"r²SCAN+rVV10": 2.8, "r²SCAN": 2.1, "PBEsol": 2.2, "LDA": 2.6, "HSE06": 1.2, "methods_agree_on_the_sign": "too close to tell"}, "the barrier to uniform reversal with the layers changing roles, in meV per formula unit": {"r²SCAN+rVV10": -15.8, "r²SCAN": -12.1, "PBEsol": -15.1, "HSE06": -11.3, "methods_agree_on_the_sign": "yes among these, but there is no value in LDA", "note": "The other case's record lists a doubt on this."}, "the barrier to uniform reversal across the cation planes, in meV per formula unit": {"r²SCAN+rVV10": -14.0, "r²SCAN": -13.5, "PBEsol": -13.2, "LDA": -14.5, "HSE06": -13.6, "methods_agree_on_the_sign": "yes"}, "the barrier on the lowest free path found, in meV per formula unit": {"r²SCAN+rVV10": 2.6, "r²SCAN": 2.0, "PBEsol": 2.0, "LDA": 2.8, "HSE06": 0.9, "methods_agree_on_the_sign": "too close to tell"}, "the polarisation that reverses by the tetragonal structure, in μC/cm²": {"r²SCAN+rVV10": 2.4, "r²SCAN": 2.5, "PBEsol": 2.4, "LDA": 2.4, "methods_agree_on_the_sign": "yes"}, "the polarisation that reverses across the cation planes, in μC/cm²": {"r²SCAN+rVV10": -1.2, "r²SCAN": -1.3, "PBEsol": -1.1, "LDA": -1.1, "methods_agree_on_the_sign": "yes"}}, "r²SCAN+rVV10_structure_at_the_top_by_the_tetragonal_structure": {"cell_A": [[10.512, -0.002, 0.164], [0.0, 10.021, 0.0], [0.076, -0.002, 10.227]], "fractional_positions": {"Zr": "0.9929 0.0010 0.0269; 0.9929 0.0010 0.5269; 0.0071 0.2446 0.2783; 0.0071 0.2446 0.7783; 0.9929 0.5010 0.0269; 0.9929 0.5010 0.5269; 0.0071 0.7446 0.2783; 0.0071 0.7446 0.7783; 0.2571 0.0055 0.2783; 0.2571 0.0055 0.7783; 0.2429 0.2491 0.0268; 0.2429 0.2491 0.5269; 0.2571 0.5055 0.2783; 0.2571 0.5055 0.7783; 0.2429 0.7491 0.0269; 0.2429 0.7491 0.5269; 0.4929 0.0010 0.0269; 0.4929 0.0010 0.5269; 0.5071 0.2447 0.2783; 0.5071 0.2447 0.7783; 0.4929 0.5010 0.0269; 0.4929 0.5010 0.5269; 0.5071 0.7447 0.2783; 0.5071 0.7447 0.7783; 0.7571 0.0055 0.2783; 0.7571 0.0055 0.7783; 0.7429 0.2491 0.0268; 0.7429 0.2491 0.5268; 0.7571 0.5055 0.2783; 0.7571 0.5055 0.7783; 0.7429 0.7491 0.0268; 0.7429 0.7491 0.5268", "O": "0.1478 0.1165 0.1498; 0.1049 0.1172 0.3999; 0.1478 0.1165 0.6498; 0.1049 0.1172 0.8999; 0.0869 0.3609 0.1307; 0.1604 0.3620 0.3812; 0.0869 0.3609 0.6307; 0.1604 0.3620 0.8812; 0.1478 0.6165 0.1498; 0.1049 0.6172 0.3999; 0.1478 0.6165 0.6498; 0.1049 0.6172 0.8999; 0.0869 0.8609 0.1307; 0.1604 0.8620 0.3812; 0.0869 0.8609 0.6307; 0.1604 0.8620 0.8812; 0.3977 0.1335 0.1500; 0.3550 0.1327 0.4002; 0.3977 0.1335 0.6500; 0.3550 0.1327 0.9002; 0.3369 0.3890 0.1309; 0.4103 0.3879 0.3813; 0.3369 0.3890 0.6309; 0.4103 0.3879 0.8813; 0.3977 0.6335 0.1500; 0.3550 0.6327 0.4002; 0.3977 0.6335 0.6500; 0.3550 0.6327 0.9002; 0.3369 0.8890 0.1309; 0.4103 0.8879 0.3814; 0.3369 0.8890 0.6309; 0.4103 0.8879 0.8814; 0.6478 0.1165 0.1497; 0.6049 0.1172 0.3999; 0.6478 0.1165 0.6497; 0.6049 0.1172 0.8999; 0.5869 0.3609 0.1307; 0.6604 0.3620 0.3811; 0.5869 0.3609 0.6307; 0.6604 0.3620 0.8811; 0.6478 0.6165 0.1497; 0.6049 0.6172 0.3999; 0.6478 0.6165 0.6497; 0.6049 0.6172 0.8999; 0.5869 0.8609 0.1307; 0.6604 0.8620 0.3811; 0.5869 0.8609 0.6307; 0.6604 0.8620 0.8811; 0.8977 0.1335 0.1499; 0.8550 0.1327 0.4001; 0.8977 0.1335 0.6499; 0.8550 0.1327 0.9001; 0.8369 0.3891 0.1308; 0.9103 0.3879 0.3813; 0.8369 0.3891 0.6308; 0.9103 0.3879 0.8813; 0.8977 0.6335 0.1499; 0.8550 0.6327 0.4001; 0.8977 0.6335 0.6499; 0.8550 0.6327 0.9001; 0.8369 0.8891 0.1308; 0.9103 0.8879 0.3813; 0.8369 0.8891 0.6308; 0.9103 0.8879 0.8813"}}, "notes_on_the_results": {"doubts": ["In LDA the band with the layers changing roles settled on another way than in r²SCAN+rVV10, so its top (71.8 meV per formula unit) isn't counted as this route's barrier."]}, "run_times": ["tighter r²SCAN+rVV10 relaxations of the phases in our DFT code, 6 runs (96 atoms): 43 to 51 s each on 8 vCPUs (AMD EPYC, AMD EPYC 9755).", "one route's r²SCAN+rVV10 relaxations and elastic bands in our DFT code, with starts and steps from PET-MAD, 4 runs (96 atoms): 500 to 579 s each on 8 vCPUs (AMD EPYC 9755).", "a search for paths with PET-MAD, and its r²SCAN+rVV10 saddles in our DFT code, 2 runs (96 atoms): 819 to 1,073 s each on 16 vCPUs (AMD EPYC 9755, Intel Xeon 6975P-C).", "r²SCAN+rVV10 single points in our DFT code, with a search for lower electronic states and Bader charges (96 atoms): 1,463 s on 8 vCPUs (AMD EPYC 9755).", "the phases, bands and saddle relaxed again in r²SCAN, in our DFT code, with steps from PET-MAD (96 atoms): 1,558 s on 8 vCPUs (AMD EPYC 9755).", "tighter r²SCAN relaxations of the phases in our DFT code (96 atoms): 251 s on 8 vCPUs (AMD EPYC 9755).", "r²SCAN single points in our DFT code, with a search for lower electronic states (96 atoms): 915 s on 8 vCPUs (AMD EPYC 9755).", "the phases, bands and saddle relaxed again in PBEsol, in our DFT code, with steps from PET-MAD (96 atoms): 851 s on 8 vCPUs (AMD EPYC 9755).", "tighter PBEsol relaxations of the phases in our DFT code (96 atoms): 139 s on 8 vCPUs (AMD EPYC 9755).", "PBEsol single points in our DFT code, with a search for lower electronic states (96 atoms): 134 s on 8 vCPUs (AMD EPYC 9755).", "the phases, bands and saddle relaxed again in LDA, in our DFT code, with steps from PET-MAD (96 atoms): 1,607 s on 8 vCPUs (AMD EPYC 9755).", "tighter LDA relaxations of the phases in our DFT code (96 atoms): 97 s on 8 vCPUs (AMD EPYC 9755).", "LDA single points in our DFT code, with a search for lower electronic states (96 atoms): 167 s on 8 vCPUs (AMD EPYC 9755).", "HSE06 single points in our DFT code, with a search for lower electronic states, 2 runs (96 atoms): 54 to 57 s each on one H100.", "r²SCAN+rVV10 single points in our DFT code, with a search for lower electronic states and Berry phases (96 atoms): 1,735 s on 8 vCPUs (AMD EPYC 9755).", "r²SCAN single points in our DFT code, with a search for lower electronic states and Berry phases (96 atoms): 1,849 s on 8 vCPUs (AMD EPYC 9755).", "PBEsol single points in our DFT code, with a search for lower electronic states and Berry phases (96 atoms): 566 s on 8 vCPUs (AMD EPYC 9755).", "LDA single points in our DFT code, with a search for lower electronic states and Berry phases (96 atoms): 357 s on 8 vCPUs (AMD EPYC 9755).", "r²SCAN+rVV10 single points in our DFT code, with a search for lower electronic states (96 atoms): 151 s on 8 vCPUs (AMD EPYC 9755)."]}